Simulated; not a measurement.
{"formula": "PrScO3", "space_group": "Pnma", "property": "relaxed structure and ground state", "method": {"name": "r²SCAN", "program": "our DFT code", "in_general": "The crystal is relaxed with density functional theory in our DFT code, a plane-wave PAW code, using r²SCAN, a meta-GGA functional, with spin. DFT starts from a learned potential's guess (PET-MAD or PET-OMat) where that lies near the starting structure, and from the starting structure too where the guess goes far. A few collinear magnetic orders are tried wherever a moment survives, and the relaxation keeps the starting symmetry unless such an order lowers it. All this is at 0 K, for perfectly ordered crystals, without zero-point energy, spin–orbit coupling, a Hubbard U or long-range dispersion forces.", "caveats": ["Holding 4f in the core leaves false steps in formation energy. Beyond La's own error against measurement, our sesquioxides in plain r²SCAN are bound too weakly by 0.4 eV for each Pr, 0.25 for Nd and 0.1 for Sm, and too strongly by up to 0.1 for Tb to Er and 0.2 for Tm.", "The steps are smaller in alloys. The energy above competing phases mostly cancels these steps. A frozen 4f shell overstates the lanthanides' contraction. In our r²SCAN tests against measured cells, insulators' volumes were typically 2% too large with Pr or Nd and 1 to 2% too small with Dy to Tm, against 0.5% too large with Y, La or Lu.", "Pr's filled 4f level can really lie above the anions' bands, and narrow the gap greatly. Pr₂O₃'s measured optical gap is 3.9 eV (quoted by Boust et al., arXiv:2110.00400), while in our test HSE06 gave 5.3 with that shell frozen.", "Our PAW files hold the 4f electrons of Pr in the core, as those of a trivalent ion, so its 4f moments and levels are left out unless a method treats that shell by name."]}, "notes": ["Pr is calculated as trivalent, with its 4f electrons held in the core, so their moment and levels are left out. Its PAW file is pslibrary's, regenerated by Quantum ESPRESSO 7.5's atomic code with an added f projector that was set by agreement with VASP."], "values": {"volume_Å3_per_atom": 13.15, "density_g_per_cm3": 5.91, "formation_energy_eV_per_atom": -3.765, "band_gap_eV": 4.88, "least_direct_gap_eV": 4.88, "magnetic_order_without_4f_moments": "none"}, "structure": {"cell": {"a": 5.812, "b": 8.054, "c": 5.618}, "sites": [["Pr", "4c", 0.0536, 0.25, 0.4855], ["Sc", "4a", 0, 0, 0], ["O", "4c", 0.4638, 0.25, 0.603], ["O", "8d", 0.2023, 0.5548, 0.7017]], "relaxed_in": "r²SCAN", "starting_structure": "a measured one from the Crystallography Open Database", "before_relaxation": {"space_group": "Pnma", "cell": {"a": 5.78, "b": 8.025, "c": 5.608}, "sites": [["Pr", "4c", 0.0507, 0.25, 0.4879], ["Sc", "4a", 0, 0, 0], ["O", "4c", 0.4605, 0.25, 0.6052], ["O", "8d", 0.1992, 0.5555, 0.6977]]}}, "measured": ["Measured at 298 K: a = 5.780 Å, b = 8.025 Å and c = 5.608 Å (Gesing et al., Zeitschrift für Kristallographie - New Crystal Structures 224, 365, 2009; COD 8103032). The relaxed volume is 1.1% larger. In the measured cell, the relaxed fractional coordinates put every atom within 0.03 Å of its measured place."], "notes_on_the_results": {"notes": ["Relaxed PrScO₃: space group Pnma, 20 atoms in the primitive cell, 13.15 Å³ per atom, 5.91 g/cm³", "Neighbours: Pr has 8 O at 2.37 to 2.87 Å [1 more O at 3.35 Å]. Sc has 6 O (2 at 2.09 and 4 at 2.11 Å) [ScO₆ octahedron]. O1 has 2 Sc at 2.11 Å (146° apart) and 2 Pr at 2.37 and 2.47 Å. O2 has 2 Sc at 2.09 and 2.11 Å (148° apart) and 3 Pr (1 at 2.41, 1 at 2.65 and 1 at 2.87 Å). The shortest Pr–Sc distance is 3.28 Å and Pr–Pr 3.93 Å.", "Formation energy: −3.765 eV per atom, from double hcp Pr (space group P6_3/mmc), hcp Sc (space group P6_3/mmc, ferromagnetic in r²SCAN, unlike the real metal; the moments lower it by about 40 meV per atom) and O₂ molecules.", "Holding 4f in the core leaves false steps in formation energy. Beyond La's own error against measurement, our sesquioxides in plain r²SCAN are bound too weakly by 0.4 eV for each Pr, 0.25 for Nd and 0.1 for Sm, and too strongly by up to 0.1 for Tb to Er and 0.2 for Tm. Gd's and Lu's, with 4f in the valence, are 0.15 and 0.2 too weak on that scale. The steps are smaller in alloys. The energy above competing phases mostly cancels these steps. A frozen 4f shell overstates the lanthanides' contraction. In our r²SCAN tests against measured cells, insulators' volumes were typically 2% too large with Pr or Nd and 1 to 2% too small with Dy to Tm, against 0.5% too large with Y, La or Lu. Pr's filled 4f level can really lie above the anions' bands, and narrow the gap greatly. Pr₂O₃'s measured optical gap is 3.9 eV (quoted by Boust et al., arXiv:2110.00400), while in our test HSE06 gave 5.3 with that shell frozen.", "Magnetism: no moments survive from a start with parallel spins. Pr's 4f moment is left out, since its 4f electrons are held in the core.", "Band gap (r²SCAN): 4.88 eV, direct, at Γ."]}, "run_times": {"this_calculation": ["Our DFT code, r²SCAN single point, 2 runs (20 atoms): 20 s (36 k-points, spin-polarised) and 26 s (150 k-points) on 4 vCPUs (Intel Xeon).", "Our DFT code, r²SCAN relaxation (20 atoms, 36 k-points, 6 steps): 22 s on 4 vCPUs (Intel Xeon).", "Our DFT code, r²SCAN single point with band energies (20 atoms, 36 k-points, bands at 72 k-points): 9 s on 16 vCPUs (AMD EPYC).", "Our DFT code, r²SCAN single point with band energies, 2 runs (20 atoms, 36 k-points): 15 s (bands at 10 k-points) and 16 s (bands at 14 k-points) on 4 vCPUs (Intel Xeon).", "Together these used 9.0 vCPU-minutes."]}}